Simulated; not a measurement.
{"formula": "AgBi2CuSe4", "space_group": "Pmn2_1", "property": "electric field gradients and quadrupole couplings", "method": {"name": "r²SCAN+rVV10", "program": "dft", "known_error": "In our tests on 74 crystals, 83 quadrupole couplings of various elements lay typically 10% from the measured ones, and within 25% four times in five, though small ones can be far off."}, "notes": ["The gradients are for atoms at rest. Vzz is the tensor's principal value of largest size. A coupling is the size of eQVzz/h, for the isotope's tabulated quadrupole moment Q (Stone, IAEA, INDC(NDS)-0833, 2021, and for Bi arXiv:2503.19488). A site's number counts its element's sites in the structure's order. The gradients are calculated with harder PAW data than usual, which can change the gradients at elements other than Bi by about a tenth.", "Spin–orbit coupling is left out, which can move the gradients at and beside Bi. In our tests it moved some heavy elements' by next to nothing, and Bi's in Bi₂Se₃ by over half.", "The remaining notes are on the crystal's structure and ground state.", "The ground state's band edges weren't searched for again with spin–orbit coupling, so its gap with that may be too wide. The ground state's two gaps alone don't show whether spin–orbit coupling has inverted the bands.", "r²SCAN+rVV10 puts Cu's and Ag's filled d levels too high, so such a compound's gap is typically 0.6 to 1.1 eV too narrow, and can close.", "With spin–orbit coupling a gap in r²SCAN+rVV10 is usually too narrow, unless the bands are inverted, so it needn't be nearer the real one than the gap without."], "structure": {"cell": {"a": 8.452, "b": 8.398, "c": 6.45}, "sites": [["Ag", "2a", 0, 0.1704, 0], ["Bi", "4b", 0.2418, 0.3193, 0.4655], ["Cu", "2a", 0, 0.8197, 0.4963], ["Se", "2a", 0, 0.0977, 0.3972], ["Se", "2a", 0, 0.8661, 0.8621], ["Se", "4b", 0.2363, 0.6867, 0.3844]], "relaxed_in": "r²SCAN+rVV10", "starting_structure": "a calculated one from the Alexandria database"}, "values": {"sites": {"Ag": {"Vzz_1e21_V_per_m2": 5.84, "asymmetry": 0.13}, "Bi": {"Vzz_1e21_V_per_m2": -16.4, "asymmetry": 0.14, "Vzz_axis": "at 25° to its shortest bond (to Se)", "isotope": "209Bi", "quadrupole_coupling_size_MHz": 167, "highest_NQR_line_MHz": 27.8}, "Cu": {"Vzz_1e21_V_per_m2": 2.66, "asymmetry": 0.35, "isotope": "63Cu", "quadrupole_coupling_size_MHz": 14.2, "highest_NQR_line_MHz": 7.23}, "Se1": {"Vzz_1e21_V_per_m2": -15.1, "asymmetry": 0.06}, "Se2": {"Vzz_1e21_V_per_m2": -17.5, "asymmetry": 0.42}, "Se3": {"Vzz_1e21_V_per_m2": 19.4, "asymmetry": 0.16}}}, "ground_state": {"method": "r²SCAN+rVV10", "program": "dft", "energy_above_hull_meV_per_atom": 136, "magnetic_order": "none"}, "notes_on_the_results": {"notes": ["Among the atoms of Bi, Vzz lies along 4 different directions.", "By Löwdin's projections, Bi's p orbital along the axis of Vzz holds 0.84 electrons, and the two across it 0.79 each on average. These counts move charge from anions to cations, so they compare only between sites with like neighbours, and to about 0.03 electron. In our tests an imbalance of under 0.2 electron followed the gradient poorly."]}, "run_times": {"this_property": ["r²SCAN+rVV10 single point with electric field gradients (16 atoms, 96 k-points, 800 eV cutoff): 1.8 min on 16 vCPUs (Intel Xeon).", "r²SCAN+rVV10 single point (16 atoms, 96 k-points): 38 s on 16 vCPUs (Intel Xeon).", "Together these used 38 vCPU-minutes."]}}